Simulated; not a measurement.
{"reaction": "CHF3 → CHF2 + F", "what": "Loss of F from trifluoromethane as a radical, in the gas", "about": "Each species is calculated as one uncharged molecule in vacuum, in its lowest form found, whatever its form in a real solid, liquid or vapour. Molecules are chosen to fill series, and some have never been made.", "series": ["Loss of F from MHF3 as a radical, in the gas", "Loss of X from CHX3 as a radical, in the gas", "Loss of F from CF3Z as a radical, in the gas", "Loss of F from CFₙH₄₋ₙ as a radical, in the gas"], "method": {"program": "The DFT code, in Gaussian basis sets, with all electrons and scalar relativity (X2C).", "structures": "Shapes, conformers and spins were searched with the learned potential OrbMol-v2. The lowest few of each spin were then relaxed in PBE0-D3(BJ), which also gave the harmonic vibrations. That used x2c-TZVPPall on C and H, and the energies' basis on other atoms.", "energies": "Single points on those structures, each with a search for lower electronic states, in x2c-TZVPPall (quadruple zeta from K on) with added diffuse functions, and with no counterpoise correction. Open shells are unrestricted, and so is a singlet where that lowers it. Each species has the spin that is lowest in ωB97M-V, which is the main method. ωB97M(2) is a double hybrid.", "CCSD(T)": "On restricted Hartree–Fock orbitals, in x2c-TZVPPall, plus MP2's change on going to x2c-QZVPPall with added diffuse functions. Hf to Hg instead have cc-pwCVTZ-PP and cc-pwCVQZ-PP, with core potentials. The valence is correlated, with any shells just under it, and the rest is frozen. It isn't extrapolated to a complete basis.", "thermal_terms": "An ideal gas at 1 bar, of rigid rotors with PBE0-D3(BJ)'s unscaled harmonic vibrations. The entropy of modes under about 100 cm⁻¹ is damped by Grimme's formula. Only one conformer counts, so entropies and free energies of floppy molecules are rough. All the methods share these terms, and the spin–orbit shift.", "charges_and_bond_orders": "Intrinsic charges and spin populations come from the DFT code's own form of intrinsic atomic orbitals, and bond orders are Wiberg–Mayer indices in similar orbitals.", "spin_orbit_coupling": "Only degenerate radicals' first-order lowering is counted, from their PBE0 orbitals, or for a free atom from the DFT code's built-in PBE atom."}, "check_against_measurements": "On 36 measured main-group bond enthalpies (nearly all to H, halogens or alkyls, and none of them to Ga or In), ωB97M-V is off by a mean of 10 kJ/mol (3.1%), and passes the marks that were set beforehand. Its changes between like molecules are 18% off, and 40 of the 40 clear ones have the right sign. The other methods' mean errors are PBE0-D3(BJ) 4.7% on 39, r²SCAN-D4 5.4% on 39, ωB97M(2) 3.3%, CCSD(T) 3.3% on 38. Cases that the two ωB97M functionals were probably fitted to don't count for those.", "check_of_the_search": "Of 139 random reactions that were searched again, with 2.5 times the effort and other random starts, 0 of 263 species and 2 of 32 saddles came out over 4 kJ/mol lower. The largest fall in a barrier was 41 kJ/mol (13%). The reaction enthalpies moved by a mean of 0.1 kJ/mol (0.04%). That leaves out 1 whose repeat hadn't ended.", "products_less_reactants": {"enthalpy_at_298_K_kJ_per_mol": {"ωB97M-V": 530.1, "PBE0-D3(BJ)": 514.6, "r²SCAN-D4": 513.7, "ωB97M(2)": 527.6, "CCSD(T)": 527.9}, "agreement": "The 5 values agree on its sign. They span 16 kJ/mol, or 3% of ωB97M-V's.", "its_parts_kJ_per_mol": {"ωB97M-V electronic energy": 542.4, "spin–orbit shift": -1.7, "PBE0-D3(BJ) zero-point energy": -16.2, "heating to 298 K": 5.6}, "PBE0-D3(BJ)_entropy_at_298_K_J_per_mol_K": 155, "ωB97M-V_Gibbs_energy_at_1_bar_kJ_per_mol": {"298 K": 484, "500 K": 452, "700 K": 420}, "D3(BJ)_dispersion's_part_of_PBE0's_value_kJ_per_mol": 1.1}, "the_broken_bond_in_PBE0-D3(BJ)": {"ligand": "F", "distances_Å": {"C–F": 1.332}, "bond_order": 0.91, "relaxed_force_constant_N_per_m": 573, "ligand's_intrinsic_charge_e": -0.3, "ligand's_Bader_charge_e": -0.66, "electronic_energy_to_part_the_unrelaxed_fragments_kJ_per_mol": 532, "their_relaxation_afterwards_kJ_per_mol": {"the rest": -6, "the ligand": 0}}, "ceilings_on_the_rate": {"method": "A rough ceiling, as no path was searched: the equilibrium constant, times the rate at which the two products would rejoin if every collision of hard spheres 5 Å across did so, and at most kT/h. A barrier to rejoining, a change of spin or the need to line up makes the real rate lower, perhaps by powers of ten. It's the forward rate alone, in the high-pressure limit, so a small molecule at a reactor's pressure can be far slower, and a surface far faster. The rates aren't checked against measurements, and an error of 10 kJ/mol changes one 8-fold at 300 °C. The methods share their entropies, whose error can be tenfold too, and isn't in the spread.", "200 °C": {"log10_of_the_rate_per_s": {"ωB97M-V": -40.4, "PBE0-D3(BJ)": -38.6, "r²SCAN-D4": -38.5, "ωB97M(2)": -40.1, "CCSD(T)": -40.1}, "spread_across_methods_in_powers_of_ten": 1.8, "in_ωB97M-V": {"set_by": "the products' parting", "ΔH_kJ_per_mol": 532, "log10_of_the_prefactor_of_exp(−ΔH/RT)_per_s": 18.4}}, "300 °C": {"log10_of_the_rate_per_s": {"ωB97M-V": -30.1, "PBE0-D3(BJ)": -28.7, "r²SCAN-D4": -28.6, "ωB97M(2)": -29.9, "CCSD(T)": -29.9}, "spread_across_methods_in_powers_of_ten": 1.5, "in_ωB97M-V": {"set_by": "the products' parting", "ΔH_kJ_per_mol": 533, "log10_of_the_prefactor_of_exp(−ΔH/RT)_per_s": 18.4}}, "400 °C": {"log10_of_the_rate_per_s": {"ωB97M-V": -23.0, "PBE0-D3(BJ)": -21.8, "r²SCAN-D4": -21.7, "ωB97M(2)": -22.8, "CCSD(T)": -22.8}, "spread_across_methods_in_powers_of_ten": 1.3, "in_ωB97M-V": {"set_by": "the products' parting", "ΔH_kJ_per_mol": 533, "log10_of_the_prefactor_of_exp(−ΔH/RT)_per_s": 18.4}}}, "species": [{"species": "CHF3", "name": "trifluoromethane", "formula": "CHF3", "spin": "singlet", "starts_relaxed": {"by the learned potential": 16, "by DFT, until clearly higher": 3}, "in_PBE0-D3(BJ)": {"bonds_to_the_centre": [{"ligand": "H", "count": 1, "distances_Å": {"C–H": 1.091}, "bond_order": 0.89, "relaxed_force_constant_N_per_m": 538, "ligand's_intrinsic_charge_e": 0.18}, {"ligand": "F", "count": 3, "distances_Å": {"C–F": 1.332}, "bond_order": 0.91, "relaxed_force_constant_N_per_m": 573, "ligand's_intrinsic_charge_e": -0.3}], "angles_degrees": {"F–C–F": [108, 109], "F–C–H": [110]}, "centre's_charge_e": {"intrinsic": 0.73, "Bader": 1.89}, "dipole_moment_D": 1.58, "highest_filled_level_eV": -11.39, "orbital_gap_eV": 11.34, "zero_point_energy_kJ_per_mol": 66.6, "entropy_at_298_K_J_per_mol_K": 260, "strongest_harmonic_infrared_bands_[cm⁻¹,km/mol]": [[706, 13], [1156, 95], [1173, 590], [1390, 94], [3134, 29]], "atoms_Å": "C 0.000 0.000 0.000; H 0.800 -0.593 -0.446; F 0.368 1.276 0.103; F -0.293 -0.455 1.217; F -1.099 -0.064 -0.750"}}, {"species": "CHF2", "name": "difluorohydridocarbon", "formula": "CHF2", "spin": "doublet", "⟨S²⟩_in_ωB97M-V": 0.752, "starts_relaxed": {"by the learned potential": 16, "by DFT, until clearly higher": 3}, "in_PBE0-D3(BJ)": {"bonds_to_the_centre": [{"ligand": "H", "count": 1, "distances_Å": {"C–H": 1.089}, "bond_order": 0.92, "relaxed_force_constant_N_per_m": 535, "ligand's_intrinsic_charge_e": 0.18}, {"ligand": "F", "count": 2, "distances_Å": {"C–F": 1.321}, "bond_order": 1.01, "relaxed_force_constant_N_per_m": 641, "ligand's_intrinsic_charge_e": -0.27}], "angles_degrees": {"F–C–F": [111], "F–C–H": [114]}, "centre's_charge_e": {"intrinsic": 0.36, "Bader": 1.23}, "centre's_intrinsic_spin_population": 0.85, "dipole_moment_D": 1.34, "highest_filled_level_eV": -6.93, "orbital_gap_eV": 5.31, "zero_point_energy_kJ_per_mol": 50.5, "entropy_at_298_K_J_per_mol_K": 256, "strongest_harmonic_infrared_bands_[cm⁻¹,km/mol]": [[994, 8], [1199, 94], [1212, 230], [1339, 78], [3136, 20]], "atoms_Å": "C 0.000 0.000 0.000; H -0.758 0.427 0.655; F -0.082 0.397 -1.257; F 1.235 0.105 0.456"}}, {"species": "F", "name": "fluorine atom", "formula": "F", "smiles": "[F]", "spin": "doublet", "⟨S²⟩_in_ωB97M-V": 0.752}], "run_times": ["search over shapes, conformers and spins, with the learned potential OrbMol-v2, 2 runs (4 to 5 atoms): 10 to 12 s each on 4 vCPUs (AMD EPYC).", "PBE0-D3(BJ) relaxations and vibrations, in the DFT code, 3 runs (1 to 5 atoms): 4 to 20 s each on 4 vCPUs (AMD EPYC).", "single points in four functionals, with PBE0's charges and bond orders, in the DFT code, 3 runs (1 to 5 atoms): 3 to 17 s each on 4 vCPUs (AMD EPYC).", "CCSD(T) in a triple-zeta basis, and MP2 in a quadruple-zeta one, in the DFT code, 3 runs (1 to 5 atoms): 4 to 11 s each on 4 vCPUs (AMD EPYC).", "PBE0-D3(BJ) single points of the two unrelaxed fragments, in the DFT code (4 atoms): 5 s on 4 vCPUs (AMD EPYC)."]}